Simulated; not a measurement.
{"material": "amorphous Hf₅₇Zr₂₃Ta₁₅Si₅ oxide", "family": "amorphous high-κ oxides", "design": {"base": "Hf", "second": "Zr", "second_percent": 23, "third": "Si", "third_percent": 5, "fourth": "Ta", "fourth_percent": 15, "nitrogen": 0}, "nominal_atomic_percent": {"Hf": 18.54, "O": 67.48, "Si": 1.63, "Ta": 4.88, "Zr": 7.48}, "method": "The learned potential PET-MAD-S 1.6 cooled 6 melts of about 100 atoms (starting temperature 4000 to 4400 K) at 88 to 96 K/ps, with its pressure corrected to DFT's, to 45% of their starting temperature, and then to 300 K in a few ps. r²SCAN+rVV10 then relaxed each glass's atoms and volume at 0 K. Springs kept the hot anions from pairing. So fast a quench leaves more disorder than a real glass has, and the composition may really crystallise or unmix. VASP then calculated the cells in r²SCAN+rVV10 at one k-point, without spin. A learned potential proposes how the ions follow a strain or a field, and directions in which it slides are pinned. That can leave one cell's modulus a fifth too high. The moduli are Voigt's averages, an upper bound. Neighbours are counted within 1.32 times the cation's usual distance to its three nearest anions, and their means are over the cations. The mean bond length averages each kind of bond's median. The formation energy is from the elements' crystals and molecules, with no correction. The electrons' responses are plain r²SCAN's. The spectrum is of independent electrons on a finer mesh, with the empty bands raised by HSE06's shift. Tauc's line is fitted where α is 30,000 to 200,000 per cm, and no gap is given where it ends well below the cells' lowest transitions. The index is at 633 nm, from ε∞ in a finite field, with that spectrum's dispersion.", "check_against_measurements": {"summary": "Against measurements on dense films and bulk glasses of oxides and oxynitrides, this method's mean error, and its root-mean-square error in a change, were: density 1% low and 5% (45 cases); Young's modulus 18% low and 21% (29 cases); index 1% high and 3% (34 cases); dielectric constant κ 3% low and 37% (76 cases); Tauc gap 13% low and 23% (31 cases, and 1 with no value). Over amorphous materials of all sorts, they were 1% high and 2% for 50 bond lengths, and 1% high and 13% for 53 coordination numbers. No formation energy or thermal conductivity was compared.", "properties": {"density": {"bar": "met", "least_change_taken_as_resolved": "12%"}, "Young's modulus": {"bar": "missed, with an error in a change of 21% (23% among films), against a bar of 11% and 64% for predicting no change", "least_change_taken_as_resolved": "26%"}, "refractive index": {"bar": "missed, with an error in a change of 4.1% among films, against a bar of 3.5% and 19% for predicting no change", "least_change_taken_as_resolved": "7%"}, "dielectric constant κ": {"bar": "missed, with an error in a change of 37% (45% among films), against a bar of 15% and 90% for predicting no change", "least_change_taken_as_resolved": "57%"}, "Tauc gap": {"bar": "missed, with an error in a change of 23%, against a bar of 9% and 39% for predicting no change", "least_change_taken_as_resolved": "26%"}, "mean bond length": {"bar": "missed, with an error in a change of 2.7% among films, against a bar of 2% and 22% for predicting no change", "least_change_taken_as_resolved": "4%"}, "mean coordination number": {"bar": "missed, with an error in a change of 13% (15% among films), against a bar of 10% and 69% for predicting no change", "least_change_taken_as_resolved": "17%"}}}, "density_g_per_cm3": {"mean": 8.097, "standard_error": 0.087, "cells": 6}, "youngs_modulus_gpa": {"mean": 135.911, "standard_error": 2.456, "cells": 5}, "refractive_index": {"mean": 2.115, "standard_error": 0.012, "cells": 4}, "static_dielectric_constant": {"mean": 20.017, "standard_error": 0.594, "cells": 4}, "tauc_gap_ev": {"mean": 4.995, "standard_error": 0.05, "cells": 4}, "mean_coordination": {"mean": 6.286, "standard_error": 0.029, "cells": 6}, "mean_bond_length_angstrom": {"mean": 2.084, "standard_error": 0.003, "cells": 6}, "formation_energy_ev_per_atom": {"mean": -3.559, "standard_error": 0.004, "cells": 6}, "neighbours": {"Hf": {"O": {"number": 6.509, "median_distance_angstrom": 2.11}}, "O": {"Hf": {"number": 1.791, "median_distance_angstrom": 2.11}, "Si": {"number": 0.088, "median_distance_angstrom": 1.634}, "Ta": {"number": 0.432, "median_distance_angstrom": 1.979}, "Zr": {"number": 0.715, "median_distance_angstrom": 2.139}}, "Si": {"O": {"number": 4.0, "median_distance_angstrom": 1.634}}, "Ta": {"O": {"number": 5.867, "median_distance_angstrom": 1.979}}, "Zr": {"O": {"number": 6.467, "median_distance_angstrom": 2.139}}}, "spectrum": {"note": "Near and below the gap it includes the defect states that so fast a quench leaves.", "photon_energy_ev": [4.0, 4.5, 5.0, 5.5, 6.0, 6.5, 7.0, 7.5, 8.0], "epsilon_2": [0.0, 0.001, 0.06, 0.369, 1.24, 2.648, 3.923, 4.868, 5.295]}, "notes_on_the_results": {"remarks": ["Cell 4 gave no elastic constants. They came out unstable, which this method's noise can cause.", "HSE06's highest filled and lowest empty levels at Γ, which may be a defect's, lie 4.86, 5.01, 4.50, 4.94 eV apart in the cells. It puts the six levels on each side of the gap 1.11 eV further apart, on average, than r²SCAN does.", "Tauc's line is fitted to the cells' mean r²SCAN spectrum of independent electrons, raised by that much, where α is 30,000 to 200,000 cm⁻¹. α first reaches 10,000 cm⁻¹ at 5.15 eV and 100,000 cm⁻¹ at 5.85 eV.", "The cells' own indices are 2.082, 2.137, 2.120, 2.121, and those cells' mean density is 8.112 g/cm³."]}, "run_times": ["melt and quench on the learned potential PET-MAD-S 1.6 (with VASP's single points, to correct its pressure), 6 runs (99 to 102 atoms): 4,873 to 5,594 s each on 4 vCPUs (AMD EPYC).", "r²SCAN+rVV10 relaxation in VASP, 6 runs (99 to 102 atoms): 258 to 950 s each on 16 vCPUs (AMD EPYC, Intel Xeon).", "r²SCAN response to a field in VASP, 4 runs (99 to 101 atoms): 1,761 to 1,991 s each on 16 vCPUs (AMD EPYC).", "r²SCAN+rVV10 force constants in VASP, 4 runs (99 to 101 atoms): 506 to 802 s each on 16 vCPUs (AMD EPYC, Intel Xeon).", "r²SCAN+rVV10 elastic constants in VASP, 5 runs (99 to 102 atoms): 724 to 1,713 s each on 16 vCPUs (AMD EPYC, Intel Xeon).", "HSE06 levels in VASP, 4 runs (99 to 101 atoms): 210 to 270 s each on 16 vCPUs (AMD EPYC).", "r²SCAN optical spectrum in VASP, 4 runs (99 to 101 atoms): 507 to 864 s each on 16 vCPUs (AMD EPYC, Intel Xeon).", "r²SCAN+rVV10 elastic constants in VASP, with no result: 1,006 s on 16 vCPUs (AMD EPYC)."]}